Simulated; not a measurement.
{"property": "adsorption energy", "adsorbate": "Ta(NMe2)5", "adsorbate_name": "pentakis(dimethylamido)tantalum", "adsorbate_formula": "C10H30N5Ta", "surface": "bare CoSi₂(111), ending in a Si–Co–Si trilayer", "series": ["Adsorption of compounds of Ta on bare CoSi₂(111), ending in a Si–Co–Si trilayer, changing the ligands", "Adsorption of Ta(NMe2)5 on bare silicides and aluminides, changing the compound"], "definition": "The energy of the slab with one adsorbate, less those of the relaxed clean slab and the free adsorbate, so that a negative one means binding. It has no zero-point, thermal or spin–orbit term.", "method": "Plane-wave PAW DFT, with a dipole correction and Gaussian smearing of 0.2 eV, extrapolated to none. r²SCAN+rVV10 relaxed the slabs at a cutoff of 570 eV with a shifted 3×3 mesh. rev-vdW-DF2 and vdW-DF2 each relaxed the lowest structure and its references again, with no search of its own (so a looser form may be lower in it) and with the slab scaled to its own lattice, at 510 eV (570 for vdW-DF2). The free adsorbate is in a box, at Γ with 0.01 eV of smearing, relaxed from a conformer that the learned potential OrbMol chose. The DFT code's cutoffs are the middle of a smooth edge, and its single points have its search for lower electronic states. The slab's runs have no spin.", "slab": "The slab was cut from the bulk crystal, with 3 Si–Co–Si trilayers. The lowest is held at the bulk's places. Its cell has 54 Si and 27 Co, and one adsorbate on one side, which is 0.91 per nm².", "search": "The learned potential PET-MAD with D3 and another learned potential proposed poses from 240 starts and 48 further moves. DFT took a few steps in 12 trials, and went on to relax 5. The search was for the whole molecule, and didn't look for its reactions, whose products may lie much lower. Starts were put in contact, so a barrier may lie between the gas and a structure here.", "known_errors": "This sort of face wasn't checked against measurements. On others r²SCAN+rVV10 mostly bound small adsorbates too strongly, with mean errors of 23% for atoms, radicals and CO on bare metals, 31% for other molecules there and 41% on bare conducting compounds. Against the RPA on its own structures, on Cu, Ru, Mo and TiN, r²SCAN+rVV10 bound molecules more strongly by 0.42 eV on average (44%, in 38 cases), and atoms and radicals by 0.45 eV (12%, in 17). rev-vdW-DF2 did so by 21% and 13%. In 70 random cases, two searches that were at least as thorough as this one differed by over 0.05 eV in five (by up to 1.2 eV, or about 50%), and in a sixth only one of them found a minimum with the molecule whole. So a lower structure is missed in a few per cent or more. In 25 cases, 1.3 to 2 times the area moved the energy by 0.02 eV on average (1%), and 0.19 at most. On ten metallic faces two more held layers moved CO's and O's energies by 0.06 eV on average (2%), and by 0.13 at most.", "adsorption_energy_eV": {"r²SCAN+rVV10": -1.1, "rev-vdW-DF2": -0.87, "vdW-DF2": -0.38}, "agreement": "The 3 functionals agree on the sign. They span 0.72 eV, or 65% of r²SCAN+rVV10's value.", "lower_product_from_another_start": {"about": "So in r²SCAN+rVV10 the whole adsorbate is at best metastable. The barrier to this wasn't calculated and may be high, and other products may lie lower.", "binding": "It is split into C8H24N4Ta (bonded to the surface's Co and Si) and C2H6N (bonded to the surface's Si). Within the adsorbate 1 Ta–N bond opened.", "energy_from_the_same_zero_eV": {"r²SCAN+rVV10": -1.52, "rev-vdW-DF2": -1.16, "vdW-DF2": null}, "why_null": {"vdW-DF2": "It didn't keep this form in that functional. It is split into C6H18N3Ta (bonded to the surface's Co) and 2 × C2H6N (bonded to the surface's Si). Within the adsorbate 2 Ta–N bonds opened. Within the slab 1 Co–Si bond opened."}}, "log10_of_the_desorption_rate_per_s": {"about": "Only an estimate, which takes the binding energy for the barrier. Its prefactor of 1e16 per second is assumed, and could be off by two or three powers of ten. Each 0.1 eV of error in the energy is about another, and r²SCAN+rVV10 mostly binds too strongly, so the true rate is probably higher, and may lie outside the range. A reaction may come first.", "150 °C": {"r²SCAN+rVV10": 3, "range_over_the_functionals": [3, 11]}, "300 °C": {"r²SCAN+rVV10": 6, "range_over_the_functionals": [6, 13]}}, "in_r²SCAN+rVV10": {"geometry": {"about": "A bond here is a distance within 0.4 Å of the sum of two covalent radii, or 0.3 Å with H.", "binding": "1 of its N is bonded to 1 Si of the surface.", "bonds_to_the_surface": {"adsorbate N (which had bonds to 2 C and 1 Ta) to surface Si": {"ang": [1.95], "bond_index_ICOBI": [0.61]}}, "height_of_its_lowest_N_over_the_outermost_Si_ang": 2.17, "its_most_changed_bonds_free_and_adsorbed_ang": {"Ta–N": [[2.042, 2.369], [2.042, 1.988], [2.027, 2.05], [2.026, 2.043]], "C–N": [[1.445, 1.491], [1.453, 1.49], [1.448, 1.462], [1.444, 1.457]]}, "angles_free_and_adsorbed_deg": {"at its bonded N": [[109.7, 118.1, 131.1], [97.9, 103.5, 109.5]]}, "largest_move_in_the_slab_but_for_H_ang": {"Si": 0.22}, "shortest_distance_to_its_periodic_images_ang": 3.8}, "parts_of_the_energy_eV": {"straining_the_slab": 0.18, "straining_the_adsorbate": 1.71, "between_its_periodic_images_without_the_slab": -0.05, "joining_the_two_in_those_shapes": -2.94}, "rVV10's_term_within_the_whole_eV": -1.0, "bader_charges_e": {"net_on_the_adsorbate's_atoms": -0.11, "at_its_closest_bonds_before_and_after": {"adsorbate N (which had bonds to 2 C and 1 Ta)": [-1.21, -1.41], "surface Si": [0.41, 0.89]}}, "dipole_of_the_free_adsorbate_debye": 0.68, "work_function_clean_and_covered_eV": [5.33, 3.21], "other_relaxed_structures": [{"binding": "No atom of it is within bonding distance of the surface, and it has no ordinary hydrogen bond.", "energy_from_the_same_zero_eV": -0.99}], "structure": {"about": "In Å, from the slab's nearest atom, with z along the outward normal.", "cell_ang": [[11.259, 0.0, 0.0], [-5.629, 9.75, 0.0], [0.0, 0.0, 32.0]], "adsorbate": ["Ta -0.54 1.54 3.49", "C -3.36 0.18 3.86", "N -2.57 1.29 3.35", "C -3.50 2.20 2.70", "H -3.83 -0.37 3.04", "H -2.76 -0.51 4.45", "H -4.17 0.56 4.49", "H -2.99 3.07 2.28", "H -4.27 2.55 3.41", "H -4.03 1.69 1.88", "C 1.26 -0.85 2.38", "N 0.01 -0.17 1.94", "C -1.07 -1.13 2.31", "H 1.26 -0.97 3.47", "H 2.14 -0.31 2.08", "H 1.30 -1.85 1.93", "H -2.02 -0.83 1.89", "H -1.14 -1.21 3.40", "H -0.81 -2.13 1.93", "C -0.04 4.54 3.06", "N -0.88 3.49 3.62", "C -1.94 4.12 4.39", "H 0.80 4.13 2.51", "H 0.33 5.21 3.84", "H -0.62 5.15 2.35", "H -1.51 4.73 5.20", "H -2.61 3.39 4.83", "H -2.54 4.80 3.76", "C 0.50 0.05 5.94", "N -0.60 0.78 5.32", "C -1.63 1.02 6.32", "H 1.36 0.01 5.27", "H 0.20 -0.97 6.19", "H 0.82 0.54 6.87", "H -1.23 1.66 7.12", "H -2.49 1.52 5.89", "H -1.96 0.08 6.78", "C 1.83 2.71 4.86", "N 1.45 1.97 3.66", "C 2.63 1.91 2.82", "H 0.99 2.82 5.55", "H 2.64 2.20 5.39", "H 2.19 3.72 4.60", "H 3.07 2.91 2.69", "H 3.42 1.27 3.26", "H 2.41 1.54 1.82"], "nearest_atoms_of_the_slab": ["Si 0.00 0.00 0.00", "Si 1.87 -3.30 -0.26", "Si -1.88 -3.31 -0.28", "Si 1.87 3.22 -0.30", "Si -3.76 -0.05 -0.25", "Si -1.87 3.21 -0.25", "Co 1.86 1.03 -0.91", "Si 3.76 -0.04 -0.27", "Si 0.00 6.47 -0.23", "Co 0.00 -2.19 -0.93", "Si -5.64 3.21 -0.22", "Co -5.63 1.05 -0.87", "Co -1.86 1.03 -0.86", "Co 0.00 4.30 -0.89", "Co -3.76 4.28 -0.86", "Si -1.87 -1.12 -1.64", "Co -3.75 -2.21 -0.88", "Si -3.75 2.12 -1.67", "Si 1.88 -1.13 -1.64", "Co 3.76 -2.21 -0.88", "Si 3.75 2.12 -1.68", "Co 3.76 4.28 -0.88"]}}, "as_the_other_functionals_relaxed_it": {"rev-vdW-DF2": {"lattice_longer_by_percent": 0.8, "bond_from_its_N_to_Si_ang": 1.98}, "vdW-DF2": {"lattice_longer_by_percent": 3.1, "bond_from_its_N_to_Si_ang": 2.08}}, "orbital_levels_from_the_vacuum_eV": {"about": "An empty level within 1.2 eV of the vacuum is left out.", "r²SCAN+rVV10": {"free_adsorbate": {"highest_filled": -4.47}}}, "runs_below": "They are those on the slab with its adsorbate, and any that ran out of memory. The references' had like inputs, and are left out with their warnings. The first steps were stopped after six on purpose, which the DFT code can call a failure.", "run_times": ["run in the DFT code that needed more memory, 4 runs: 96 to 806 s each on 8 vCPUs (AMD EPYC, Intel Xeon).", "relaxations with a learned potential, and not DFT (127 atoms): 53 s on one shared H100.", "search for poses with the learned potential PET-MAD-S 1.6.0 and D3 (127 atoms): 1,822 s on 16 vCPUs (AMD EPYC).", "r²SCAN+rVV10 first steps from several poses in the DFT code, 4 runs (127 atoms): 936 to 2,652 s each on 8 vCPUs (AMD EPYC, Intel Xeon).", "r²SCAN+rVV10 relaxation, 5 runs (127 atoms): 547 to 1,952 s each on 8 vCPUs (AMD EPYC, Intel Xeon).", "r²SCAN+rVV10 single point (127 atoms): 717 s on 16 vCPUs (Intel Xeon).", "r²SCAN+rVV10 single point, 3 runs (127 atoms): 412 to 1,085 s each on 8 vCPUs (AMD EPYC, Intel Xeon).", "rev-vdW-DF2 relaxation, 2 runs (127 atoms): 696 to 2,104 s each on 8 vCPUs (AMD EPYC, Intel Xeon).", "rev-vdW-DF2 single point, 2 runs (127 atoms): 134 to 149 s each on 8 vCPUs (AMD EPYC, Intel Xeon).", "vdW-DF2 relaxation, 2 runs (127 atoms): 487 to 953 s each on 16 vCPUs (AMD EPYC).", "vdW-DF2 single point, 2 runs (127 atoms): 383 to 423 s each on 8 vCPUs (Intel Xeon)."]}